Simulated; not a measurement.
{"formula": "KEuIrH6", "space_group": "F-43m", "property": "phonon spectrum", "method": {"name": "harmonic phonons by finite displacements in r²SCAN", "program": "The DFT code for the forces and phonopy 4.13 for the interpolation, with our own scripts for the force constants and sums", "known_error": "In our tests of r²SCAN on magnetic insulators, mostly with a U, the highest optical frequency at Γ, without any longitudinal shift, was typically 1% from the measured one and at worst 35% (17 crystals), and the entropy, which lacks the spins' part, up to 22% too low (4)."}, "notes": ["The force constants are from frozen waves at 3 distinct wavevectors, on a superlattice that is at least 10 Å across.", "The LO–TO splitting is from Born charges and ε∞ found by perturbation theory with PBEsol+U, on the crystal as relaxed in PBEsol+U, with a U of 8.8 eV on Eu, so the longitudinal modes and the highest frequency are less sure than the rest.", "The sums over the modes are given whether or not the crystal survives to each temperature, and leave out anharmonicity, thermal expansion and the spins' part.", "An instability between the calculated wavevectors could be missed, as could a weak one to a uniform strain.", "The Debye temperature is that of a Debye spectrum with the same mean frequency, and can lie far from the usual one, which rests on the sound waves.", "The dispersion's lines are in the reciprocal axes of the conventional cell, and run from Γ up to the wave that doubles the primitive cell. A point with * is interpolated, which is least sure for the lowest branches, and can make a real mode imaginary. At ζ = 0 the longitudinal modes have their shift for that direction.", "The values leave out spin–orbit coupling.", "The remaining notes are on the crystal's structure and ground state.", "r²SCAN can make the volume of a compound of divalent Eu 5% too small.", "r²SCAN puts europium's filled 4f states too high, so the real gap may be much wider than r²SCAN's.", "The ground state's two gaps alone don't show whether spin–orbit coupling has inverted the bands.", "With spin–orbit coupling a gap in r²SCAN is usually too narrow, unless the bands are inverted, so it needn't be nearer the real one than the gap without.", "r²SCAN can choose the wrong magnetic order, or give one to a crystal that really has none."], "values": {"has_imaginary_modes": false, "highest_frequency_cm-1": 2020, "optical_frequencies_at_gamma_cm-1": [93, 93, 93, 163, 163, 163, 468, 468, 468, 817, 817, 817, 861, 861, 861, 908, 908, 908, 1662, 1662, 1662, 2003, 2003, 2020], "frequencies_at_zone_boundary_cm-1": {"L": [54, 54, 86, 86, 94, 109, 161, 161, 169, 476, 485, 485, 816, 816, 822, 860, 860, 860, 904, 904, 907, 1630, 1630, 1736, 2007, 2007, 2017], "X": [70, 70, 77, 77, 85, 112, 163, 163, 174, 479, 489, 489, 816, 816, 822, 860, 860, 860, 903, 905, 905, 1655, 1655, 1674, 2003, 2013, 2017]}, "dispersion_cm-1": {"(ζ, 0, 0)": {"ζ = 0": [0, 0, 0, 93, 93, 116, 163, 163, 186, 468, 468, 468, 817, 817, 817, 861, 861, 861, 908, 908, 910, 1662, 1662, 1719, 2003, 2003, 2020], "ζ = 1/2*": [44, 44, 71, 88, 88, 106, 163, 163, 179, 474, 479, 479, 816, 816, 819, 860, 860, 861, 906, 906, 907, 1658, 1658, 1688, 2003, 2016, 2018], "ζ = 1": [70, 70, 77, 77, 85, 112, 163, 163, 174, 479, 489, 489, 816, 816, 822, 860, 860, 860, 903, 905, 905, 1655, 1655, 1674, 2003, 2013, 2017]}, "(ζ, ζ, 0)": {"ζ = 0": [0, 0, 0, 93, 93, 116, 163, 163, 186, 468, 468, 468, 817, 817, 817, 861, 861, 861, 908, 908, 910, 1662, 1662, 1719, 2003, 2003, 2020], "ζ = 1/2*": [56, 63, 79, 85, 95, 103, 161, 166, 169, 479, 482, 485, 816, 818, 820, 860, 860, 860, 904, 905, 907, 1630, 1661, 1703, 2007, 2009, 2017], "ζ = 1": [70, 70, 77, 77, 85, 112, 163, 163, 174, 479, 489, 489, 816, 816, 822, 860, 860, 860, 903, 905, 905, 1655, 1655, 1674, 2003, 2013, 2017]}, "(ζ, ζ, ζ)": {"ζ = 0": [0, 0, 0, 93, 93, 116, 163, 163, 186, 468, 468, 468, 817, 817, 817, 861, 861, 861, 908, 908, 910, 1662, 1662, 1719, 2003, 2003, 2020], "ζ = 1/4*": [37, 37, 63, 90, 90, 114, 162, 162, 178, 472, 477, 477, 816, 816, 819, 860, 861, 861, 906, 906, 909, 1646, 1646, 1728, 2005, 2005, 2018], "ζ = 1/2": [54, 54, 86, 86, 94, 109, 161, 161, 169, 476, 485, 485, 816, 816, 822, 860, 860, 860, 904, 904, 907, 1630, 1630, 1736, 2007, 2007, 2017]}}, "density_of_states": {"bin_width_cm-1": 200, "percent_of_modes": [33, 0, 11, 0, 33, 0, 0, 0, 11, 0, 11]}, "mean_frequency_cm-1": 785, "mean_frequency_by_element_cm-1": {"K": 158, "Eu": 80, "Ir": 114, "H": 1119}, "debye_temperature_of_the_mean_frequency_K": 1506, "widest_gap_cm-1": 720, "branch_groups": [{"branches": 6, "range_cm-1": [0, 116], "kinetic_energy_percent": {"Eu": 49, "Ir": 44}}, {"branches": 3, "range_cm-1": [161, 186], "kinetic_energy_percent": {"K": 88}}, {"branches": 3, "range_cm-1": [468, 489], "kinetic_energy_percent": {"H": 100}}, {"branches": 3, "range_cm-1": [816, 822], "kinetic_energy_percent": {"H": 100}}, {"branches": 3, "range_cm-1": [860, 861], "kinetic_energy_percent": {"H": 100}}, {"branches": 3, "range_cm-1": [903, 910], "kinetic_energy_percent": {"H": 99}}, {"branches": 3, "range_cm-1": [1630, 1736], "kinetic_energy_percent": {"H": 99}}, {"branches": 3, "range_cm-1": [2003, 2020], "kinetic_energy_percent": {"H": 100}}], "zero_point_energy_meV_per_atom": 146.0, "vibrational_free_energy_meV_per_atom": {"50 K": 146, "100 K": 143, "200 K": 134, "298 K": 119, "600 K": 51, "1000 K": -83}, "vibrational_entropy_J_per_K_mol_atoms": {"50 K": 2.4, "100 K": 6.3, "200 K": 11.9, "298 K": 16.3, "600 K": 26.9, "1000 K": 37.0}, "isochoric_heat_capacity_J_per_K_mol_atoms": {"50 K": 4.2, "100 K": 6.9, "200 K": 9.6, "298 K": 12.3, "600 K": 18.0, "1000 K": 21.5}, "isochoric_specific_heat_at_298_K_J_per_g_K": 0.284, "mean_on_site_force_constant_N_per_m": {"K": 62, "Eu": 65, "Ir": 516, "H": 91}, "rms_displacement_along_one_axis_at_298_K_Å": {"K": 0.109, "Eu": 0.101, "Ir": 0.088, "H": 0.165}, "rms_displacement_along_one_axis_at_0_K_Å": {"K": 0.055, "Eu": 0.039, "Ir": 0.033, "H": 0.14}}, "structure": {"cell": {"a": 7.679}, "sites": [["K", "4a", 0, 0, 0], ["Eu", "4b", 0.5, 0.5, 0.5], ["Ir", "4c", 0.25, 0.25, 0.25], ["H", "24g", 0.0317, 0.25, 0.25]], "relaxed_in": "r²SCAN", "starting_structure": "a calculated one, made by putting other elements into a structure from the Materials Project or the Crystallography Open Database and relaxing it with the learned potential PET-OMat"}, "ground_state": {"method": "r²SCAN", "program": "dft", "energy_above_hull_meV_per_atom": 0, "magnetic_order": "ferromagnetic"}, "notes_on_the_results": {"notes": ["The optical frequencies at Γ are without the shift of the longitudinal modes, which takes none above the highest.", "The zone's boundary is listed only where a wave doubles the cell. The softest mode there has 54% of its kinetic energy on Ir and 38% on Eu, and moves the atoms mostly across the wavevector.", "The forces are those of its calculated ferromagnetic order at 0 K."]}, "run_times": {"this_property": ["r²SCAN single point (9 atoms, 8×8×8 k-mesh, spin-polarised): 22 s on 4 vCPUs (Intel Xeon).", "r²SCAN single point, 15 runs (spin-polarised): from 20 s to 1.9 min (both of those: 18 atoms, 256 k-points) on 16 vCPUs, summing to 13 min.", "PBEsol+U single point, 2 runs (9 atoms, spin-polarised): 6 s (5×5×5 k-mesh) and 11 s (7×7×7 k-mesh) on 4 vCPUs (Intel Xeon).", "PBEsol+U relaxation (9 atoms, 5×5×5 k-mesh, spin-polarised, 5 steps): 14 s on 4 vCPUs (Intel Xeon).", "PBEsol+U single point with band energies, 2 runs (9 atoms, 7×7×7 k-mesh, spin-polarised): 11 s (bands at 6 k-points) and 15 s (bands at 31 k-points) on 4 vCPUs (Intel Xeon).", "PBEsol+U DFPT permittivity and Born charges with their ground state (9 atoms, 5×5×5 k-mesh, further k-points of its own for the field's response, spin-polarised): 24 s on 4 vCPUs (Intel Xeon).", "phonopy, phonon spectrum and thermal properties from given force constants (9 atoms): 2 s on 4 vCPUs (Intel Xeon).", "phonopy, phonon density of states from given force constants (9 atoms): 2 s on 4 vCPUs (Intel Xeon).", "phonopy, phonon dispersion from given force constants (9 atoms): 2 s on 4 vCPUs (Intel Xeon).", "Together these used 3.7 vCPU-hours."]}}